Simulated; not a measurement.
{"formula": "Mn2Si(P2O7)2", "space_group": "C2/c", "property": "altermagnetism and spin splitting", "method": {"name": "r²SCAN+U (U = 1.7 eV on Mn)", "program": "dft", "known_error": "Its classing of a given order agreed with a second analysis for all 137 antiferromagnets in our tests, and r²SCAN overstated the largest splitting by 40% in the one metal that we set against photoemission (Yang et al., arXiv:2405.12575)."}, "notes": ["A mean splitting is over a k-mesh with points where symmetry allows no splitting, which in our tests made it typically 5% too low, and can hide most of a small one.", "The search can miss an order that alternates from cell to cell, which would be no altermagnet. In our tests on 166 altermagnets that such a search had put below all other sorts of order, a missed one cut that lead by over 25% in a quarter of them, and lay below the altermagnet in two.", "The remaining notes are on the crystal's structure and ground state.", "In our tests on oxides of divalent Mn or Ni, the gap in r²SCAN with a U was mostly too narrow, by up to 1.8 eV.", "r²SCAN+U can choose the wrong magnetic order, or give one to a crystal that really has none."], "values": {"is_altermagnet": true, "largest_spin_moment_within_a_sphere_μB": 4.21, "wave_type": "d", "mean_splitting_in_the_top_1_eV_of_filled_states_eV": 0.007, "mean_splitting_in_the_bottom_1_eV_of_empty_states_eV": 0.009, "largest_splitting_in_those_filled_states_eV": 0.037, "is_clearly_below_other_sorts_of_order": false, "best_other_order_less_best_altermagnet_meV_per_magnetic_atom": 0.0}, "structure": {"cell": {"a": 17.14, "b": 5.072, "c": 12.411, "beta": 103.35}, "sites": [["Mn", "8f", 0.2461, 0.1544, 0.1313], ["Si", "4e", 0, 0.8511, 0.25], ["P", "8f", 0.1218, 0.3583, 0.6324], ["P", "8f", 0.1338, 0.169, 0.4147], ["O", "8f", 0.0433, 0.3363, 0.6765], ["O", "8f", 0.0636, 0.037, 0.3296], ["O", "8f", 0.0914, 0.2156, 0.5153], ["O", "8f", 0.1393, 0.3591, 0.1177], ["O", "8f", 0.153, 0.426, 0.3697], ["O", "8f", 0.1891, 0.1942, 0.7014], ["O", "8f", 0.2015, 0.0238, 0.9529]], "relaxed_in": "r²SCAN+U (U = 1.7 eV on Mn)", "starting_structure": "a measured one from the Crystallography Open Database"}, "ground_state": {"method": "r²SCAN+U", "program": "dft", "energy_above_hull_meV_per_atom": 0, "magnetic_order": "antiferromagnetic"}, "notes_on_the_results": {"notes": ["In the calculated order, spins are parallel out to 3.43 Å, and opposed in all of the Mn–Mn pairs at 3.87 Å and in none at 5.07 Å. The real crystal's pattern can be another.", "It is an altermagnet, of d-wave type. No translation or inversion takes one spin's atoms to the other's, but a twofold rotation does. So the two spins' bands are split, with a sign that changes across two surfaces through Γ. Of the orders that were searched, the best that isn't an altermagnet lies within 0.5 meV per Mn of it, which is too close to rank. That compares the best order of each sort on the structure and k-points of the search's rougher runs, and so leaves out what each gains by relaxing. Some planes of its magnetic atoms lie 8.2 Å apart, and with the spins reversed in every other period across those it would be no altermagnet. With no atom moved, that order lies within 0.5 meV per Mn of it, which is too close to rank. The energy that is given for the best other order counts that one too.", "The splittings leave out spin–orbit coupling, and are between each band and the same band of the other spin at its k-point. The largest splitting found in the top 1 eV of the filled states is 0.037 eV, between −0.09 and −0.05 eV from the valence top, at a point near k = (0.5, 0.2, −0.33). Bands are paired in order of energy, which understates a splitting where they cross. Here k is in the reciprocal axes of the conventional cell."]}, "run_times": {"this_property": ["r²SCAN+U single point, 2 runs (spin-polarised): 19 s (42 atoms, 24 k-points) and 23 s (84 atoms, 12 k-points) on 16 vCPUs (AMD EPYC)."]}}